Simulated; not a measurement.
{"formula": "Ba4O3", "space_group": "R-3m", "property": "surface energy and work function", "of": {"face": "(0 0 0 1)", "termination": "Ba, with O at 1.32 Å beneath it as cut"}, "method": {"name": "r²SCAN+rVV10 on a slab", "program": "dft", "known_error": "In our r²SCAN tests, work functions were 0.2 eV too low on average and up to 0.7 (37 faces of 16 crystals), and five elements' mean surface energies within 21% of measurement; compounds' are untested."}, "notes": ["Those differ slightly, which adds to the error of any difference between the runs, and can by itself fail a check.", "The surface stress is rough: in our test on one face of a metal, it went from 0.8 to 1.9 N/m with the mesh and the thickness.", "Layers, chains or molecules can stay where the learned potential left them, with forces under the limit, so the outer atoms' moves are unsure.", "The cut breaks no bond between nearest neighbours.", "The slab is bare and stoichiometric. A learned potential (PET-OMat) chose its cut and starting positions, from which r²SCAN+rVV10 relaxed it. A reconstruction may have been missed, and no other thickness was tried."], "values": {"surface_energy_J_per_m2": 0.56, "cleavage_energy_meV_per_A2": 69.3, "work_function_eV": 3.52, "tensile_surface_stress_averaged_over_directions_N_per_m": 0.1, "outer_atoms_move_out_from_slab_middle_A": {"Ba": 0.0}}, "structure": {"cell": {"a": 3.923, "c": 40.604}, "sites": [["Ba", "6c", 0, 0, 0.1139], ["Ba", "6c", 0, 0, 0.3712], ["O", "3a", 0, 0, 0], ["O", "6c", 0, 0, 0.252]], "relaxed_in": "r²SCAN+rVV10", "starting_structure": "a calculated one from the Alexandria database", "slab": {"atoms": 7, "thickness_A": 13.5, "surface_cell": {"a": 3.92, "b": 3.92, "gamma": 120.0}}}, "ground_state": {"method": "r²SCAN+rVV10", "program": "dft", "energy_above_hull_meV_per_atom": 44, "magnetic_order": "none"}, "run_times": {"this_property": ["The learned potential PET-OMat, first guess at the structure, which DFT may not use (7 atoms): 11 s on 4 vCPUs (AMD EPYC).", "The learned potential PET-OMat, screening and relaxations of candidate slabs, 3 runs (at most 112 atoms): from 82 s (1 face) to 4.4 min (13 faces) on 16 vCPUs, summing to 7.3 min.", "r²SCAN+rVV10 relaxation in a fixed cell (7 atoms, 100 k-points, cell with vacuum, 5 steps): 7 s on 4 vCPUs (AMD EPYC 9R45).", "r²SCAN+rVV10 relaxation in a fixed cell (28 atoms, 30 k-points, cell with vacuum, 6 steps): 71 s on 16 vCPUs (AMD EPYC).", "r²SCAN+rVV10 single point, 4 runs (7 atoms): from 7 s (196 k-points, cell with vacuum) to 1.9 min (1,176 k-points) on 4 vCPUs, summing to 3.9 min.", "r²SCAN+rVV10 single point (28 atoms, 56 k-points, cell with vacuum): 3.0 min on 16 vCPUs (Intel Xeon).", "r²SCAN+rVV10 relaxation in a fixed cell, 2 runs (28 atoms, 30 k-points, cell with vacuum): 74 s (9 steps) and 1.7 min (6 steps) on 16 vCPUs (Intel Xeon).", "r²SCAN+rVV10 single point, 2 runs (28 atoms, 56 k-points, cell with vacuum): 63 to 78 s each on 16 vCPUs (Intel Xeon).", "Together these used 4.7 vCPU-hours.", "These runs were for 4 cuts of its faces together."]}}